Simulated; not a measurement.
{"material": "KTa₀.₂₅Nb₀.₇₅O₃/KTaO₃ on KTa₀.₇₅Nb₀.₂₅O₃(001)", "family": "junctions of perovskite oxides", "design": {"substrate": "KTa0.75Nb0.25O3", "face": "001", "first": "KTa0.25Nb0.75O3", "second": "KTaO3"}, "junction": "KTa₀.₂₅Nb₀.₇₅O₃/KTaO₃ on KTa₀.₇₅Nb₀.₂₅O₃(001)", "structure": "perovskite", "substrate": "KTa₀.₇₅Nb₀.₂₅O₃", "face": "(001)", "method": {"program": "dft", "version": "0.2.0 for most permittivities and relaxations of superlattices", "settings": "PAW at 520 eV. Each layer is relaxed in r²SCAN as a strained bulk crystal. Its band edges are those of a dielectric-dependent hybrid, which is PBE0 with its share of exact exchange set once to the inverse of the layer's electronic permittivity in r²SCAN. r²SCAN adds the shifts from a finer k-mesh and from spin–orbit coupling. The potentials at the atoms of an r²SCAN superlattice line up the two layers, whose middles are held while the interfaces relax, and the barriers are the mean of its two interfaces'."}, "check_against_measurements": {"summary": "The barrier for holes was compared with five measured junctions (Schafranek et al., 2011; Treske et al., 2015; Baniecki et al., 2017; Kim et al., 2019; Hoffmann et al., 2026), which are too few for a verdict. Two of the five are photoemission values that their authors think 0.3 and 0.4 eV too small, and two more junctions were left out since laboratories disagree. Its mean error was 0.58 eV in a value, more than the measured values' mean size of 0.34 eV, and 0.43 eV in a change between two junctions, which beats predicting no change (0.73 eV) only through one of the five. Two barriers calculated as 1.1 eV were measured as 0.16 and 0.30 eV, and one calculated as −0.54 eV as 0.15 eV. HSE06, which hadn't been chosen beforehand, did better on the same five, with 0.37 eV in a value and 0.16 eV in a change. The barrier for electrons did worse than predicting no change, with a mean error of 1.2 eV on six junctions, whose values were derived from valence offsets and gaps, or from tunnelling fits that their authors call underestimates (Kim et al., 2017 and 2019; Cho et al., 2021). Alloys and the gaps are unchecked.", "properties": {"barrier for holes": {"bar": "missed, with too few cases, an error in a change of 0.43 eV, against a bar of 0.35 and 0.73 for predicting no change, and an error in a value of 0.58 eV, against a bar of 0.17", "least_change_taken_as_resolved": "0.75 eV"}}, "failed": {"barrier for electrons": "an error in a change of 0.83 eV, against a bar of 0.13 and 0.27 for predicting no change"}}, "warnings": "An alloy is one small ordered cell, the interfaces are undoped, and the atoms don't vibrate. Whether a layer could be grown, or would relax its strain, separate or take another structure, is untested. Each bulk layer keeps a centre of inversion, so a ferroelectric is calculated unpolarised. The superlattice's free planes can polarise. In five junctions with a titanate, barring their moves in the plane changed the r²SCAN line-up by up to 0.05 eV. Relaxed in the DFT code's r²SCAN, eleven alloys' lattice constants lay from 0.1% below to 0.8% above the interpolated ones, so an alloy's strains can be out by that much. Two B cations in equal amounts are in rock-salt order, whose gap may be far from a random alloy's. The layers share an AO plane at one interface and a BO₂ plane at the other, and the barriers are the mean of the two. Those planes leave no charge even where the cations' valences differ, so any electron gas is left out.", "definitions": "The barrier for electrons is the second layer's conduction edge less the first's, and that for holes is the first's valence edge less the second's. Of the four methods, the last is the result, and the only one that the check against measurements speaks of. The substrate only sets the lattice in the plane. Strain is positive under tension, against a lattice that in an alloy is interpolated linearly between calculated ones.", "barriers_from_the_first_layer_into_the_second_eV": {"r²SCAN": {"electrons": 0.605, "holes": 0.023}, "HSE06": {"electrons": 0.672, "holes": 0.021}, "dielectric-dependent hybrid": {"electrons": 0.72, "holes": 0.154}, "that hybrid with spin–orbit coupling": {"electrons": 0.593, "holes": 0.158}}, "calculated_alignment": "straddling (type I)", "layers": [{"material": "KTa₀.₂₅Nb₀.₇₅O₃", "is_an_ordered_model_of_an_alloy": true, "strains_along_the_cell_vectors_in_the_plane_percent": [-0.07, -0.07], "principal_strains_in_the_plane_percent": [-0.07, -0.07], "strain_along_the_growth_percent": 0.04, "mean_bonds_A": {"Ta–O": 1.995, "Nb–O": 1.997}, "mean_B_O_B_angles_degrees": {"in the plane": 180.0, "across the plane": 180.0}, "electronic_permittivity_r2scan": 5.51, "share_of_exact_exchange": 0.181, "orbitals_of_the_edges_r2scan": {"valence": {"O 2p": 1.0}, "conduction": {"Ta 5d": 0.015, "Nb 4d": 0.985}}, "gap_eV": {"r²SCAN": 1.995, "HSE06": 2.884, "dielectric-dependent hybrid": 3.046, "that hybrid with spin–orbit coupling": 3.021}, "structure_before_relaxing_A": {"symbols": ["O", "O", "O", "O", "O", "O", "O", "O", "O", "O", "O", "O", "Ta", "Nb", "Nb", "Nb", "K", "K", "K", "K"], "cell": [[5.645, 0.0, 0.0], [0.0, 5.645, 0.0], [0.0, 0.0, 7.992396]], "positions": [[1.270125, 1.552375, -0.199807], [4.092625, 1.270125, 0.199807], [1.552375, 4.374875, -0.199807], [4.374875, 4.092625, 0.199807], [0.282254, 0.0, 1.998099], [2.540246, 2.8225, 1.998099], [1.270125, 1.552375, 4.196005], [4.092625, 1.270125, 3.796391], [1.552375, 4.374875, 4.196005], [4.374875, 4.092625, 3.796391], [-0.282254, 0.0, 5.994297], [3.104754, 2.8225, 5.994297], [0.0, 0.0, 0.0], [2.8225, 2.8225, 0.0], [0.0, 0.0, 3.996198], [2.8225, 2.8225, 3.996198], [2.8225, 0.0, 1.998099], [0.0, 2.8225, 1.998099], [2.8225, 0.0, 5.994297], [0.0, 2.8225, 5.994297]]}, "structure_after_relaxing_A": {"symbols": ["O", "O", "O", "O", "O", "O", "O", "O", "O", "O", "O", "O", "Ta", "Nb", "Nb", "Nb", "K", "K", "K", "K"], "cell": [[5.645, 0.0, 0.0], [0.0, 5.645, 0.0], [-5.1e-05, -0.000132, 7.991802]], "positions": [[1.410079, 1.410007, 7.991785], [4.234861, 1.410125, 1.5e-05], [1.410087, 4.234743, 7.991786], [4.23487, 4.234861, 1.6e-05], [9e-06, -2.3e-05, 1.996215], [2.822471, 2.822481, 1.997989], [1.41108, 1.411053, 3.995916], [4.233868, 1.411032, 3.995887], [1.411081, 4.233836, 3.995914], [4.233868, 4.233815, 3.995886], [5.644939, -0.000109, 5.995587], [2.822478, 2.822387, 5.993813], [0.0, -0.0, -0.0], [2.8225, 2.8225, -0.0], [-2.6e-05, -6.6e-05, 3.995901], [2.822474, 2.822434, 3.995901], [2.822488, -4.4e-05, 2.000926], [-1.8e-05, 2.822462, 2.000917], [2.82246, -8.8e-05, 5.990876], [-3.4e-05, 2.822406, 5.990885]]}}, {"material": "KTaO₃", "is_an_ordered_model_of_an_alloy": false, "strains_along_the_cell_vectors_in_the_plane_percent": [0.04, 0.04], "principal_strains_in_the_plane_percent": [0.04, 0.04], "strain_along_the_growth_percent": -0.01, "mean_bonds_A": {"Ta–O": 1.995}, "mean_B_O_B_angles_degrees": {"in the plane": 180.0, "across the plane": 180.0}, "electronic_permittivity_r2scan": 4.91, "share_of_exact_exchange": 0.204, "orbitals_of_the_edges_r2scan": {"valence": {"O 2p": 1.0}, "conduction": {"Ta 5d": 1.0}}, "gap_eV": {"r²SCAN": 2.624, "HSE06": 3.577, "dielectric-dependent hybrid": 3.919, "that hybrid with spin–orbit coupling": 3.772}, "structure_before_relaxing_A": {"symbols": ["O", "O", "O", "O", "O", "O", "O", "O", "O", "O", "O", "O", "Ta", "Ta", "Ta", "Ta", "K", "K", "K", "K"], "cell": [[5.645, 0.0, 0.0], [0.0, 5.645, 0.0], [0.0, 0.0, 7.978304]], "positions": [[1.270125, 1.552375, -0.199468], [4.092625, 1.270125, 0.199468], [1.552375, 4.374875, -0.199468], [4.374875, 4.092625, 0.199468], [0.282236, 0.0, 1.994576], [2.540264, 2.8225, 1.994576], [1.270125, 1.552375, 4.18862], [4.092625, 1.270125, 3.789684], [1.552375, 4.374875, 4.18862], [4.374875, 4.092625, 3.789684], [-0.282236, 0.0, 5.983728], [3.104736, 2.8225, 5.983728], [0.0, 0.0, 0.0], [2.8225, 2.8225, 0.0], [0.0, 0.0, 3.989152], [2.8225, 2.8225, 3.989152], [2.8225, 0.0, 1.994576], [0.0, 2.8225, 1.994576], [2.8225, 0.0, 5.983728], [0.0, 2.8225, 5.983728]]}, "structure_after_relaxing_A": {"symbols": ["O", "O", "O", "O", "O", "O", "O", "O", "O", "O", "O", "O", "Ta", "Ta", "Ta", "Ta", "K", "K", "K", "K"], "cell": [[5.645, 0.0, 0.0], [0.0, 5.645, 0.0], [0.0, 0.0, 7.979301]], "positions": [[1.411247, 1.411259, 7.979275], [4.233747, 1.411241, 2.6e-05], [1.411253, 4.233759, 7.979275], [4.233753, 4.233741, 2.6e-05], [4.2e-05, 1e-06, 1.994825], [2.822458, 2.822501, 1.994825], [1.411247, 1.411259, 3.989677], [4.233747, 1.411241, 3.989625], [1.411253, 4.233759, 3.989677], [4.233753, 4.233741, 3.989625], [5.644958, -1e-06, 5.984476], [2.822542, 2.822499, 5.984476], [-0.0, -0.0, 0.0], [2.8225, 2.8225, 0.0], [-0.0, -0.0, 3.989651], [2.8225, 2.8225, 3.989651], [2.822514, 1e-06, 1.994825], [-1.4e-05, 2.822501, 1.994825], [2.822486, -1e-06, 5.984476], [1.4e-05, 2.822499, 5.984476]]}}], "superlattice": {"thicknesses_A": {"KTa₀.₂₅Nb₀.₇₅O₃": 22.0, "KTaO₃": 25.9}, "atoms_held": [1, 3, 6, 8, 11, 14, 17, 20, 23, 26, 29, 31, 34, 36, 39, 42, 45, 48, 51, 53, 56, 59, 63, 66, 70, 73, 76, 79, 82, 85, 89, 92, 95, 98, 102, 105, 108, 111, 115, 118], "structure_before_relaxing_A": {"symbols": ["O", "O", "O", "O", "O", "O", "O", "O", "O", "O", "O", "O", "O", "O", "O", "O", "O", "O", "O", "O", "O", "O", "O", "O", "O", "O", "O", "O", "O", "O", "O", "O", "O", "Ta", "Ta", "Ta", "Nb", "Nb", "Nb", "Nb", "Nb", "Nb", "Nb", "Nb", "K", "K", "K", "K", "K", "K", "K", "K", "K", "K", "K", "O", "O", "O", "O", "O", "O", "O", "O", "O", "O", "O", "O", "O", "O", "O", "O", "O", "O", "O", "O", "O", "O", "O", "O", "O", "O", "O", "O", "O", "O", "O", "O", "O", "O", "O", "O", "O", "O", "O", "Ta", "Ta", "Ta", "Ta", "Ta", "Ta", "Ta", "Ta", "Ta", "Ta", "Ta", "Ta", "Ta", "K", "K", "K", "K", "K", "K", "K", "K", "K", "K", "K", "K", "K"], "cell": [[5.645, 0.0, 0.0], [0.0, 5.645, 0.0], [-0.00014, -0.000363, 47.910184]], "positions": [[1.40999, 1.409776, 47.910167], [1.410079, 1.410007, 7.991785], [1.410028, 1.409875, 15.983587], [4.23481, 1.409993, 7.991817], [4.234759, 1.409861, 15.983619], [1.409998, 4.234512, 47.910168], [1.410087, 4.234743, 7.991786], [1.410036, 4.234611, 15.983588], [4.234819, 4.234729, 7.991818], [4.234768, 4.234597, 15.98362], [9e-06, 5.644977, 1.996215], [5.644958, 5.644845, 9.988017], [5.644907, 5.644713, 17.979819], [2.822471, 2.822481, 1.997989], [2.82242, 2.822349, 9.989791], [2.822369, 2.822217, 17.981593], [1.41108, 1.411053, 3.995916], [1.411029, 1.410921, 11.987718], [1.410978, 1.410789, 19.97952], [4.233868, 1.411032, 3.995887], [4.233817, 1.4109, 11.987689], [4.233766, 1.410768, 19.979491], [1.411081, 4.233836, 3.995914], [1.41103, 4.233704, 11.987716], [1.410979, 4.233572, 19.979518], [4.233868, 4.233815, 3.995886], [4.233817, 4.233683, 11.987688], [4.233766, 4.233551, 19.97949], [5.644939, 5.644891, 5.995587], [5.644888, 5.644759, 13.987389], [2.822478, 2.822387, 5.993813], [2.822427, 2.822255, 13.985615], [2.822376, 2.822123, 21.977417], [0.0, -0.0, 0.0], [5.644949, 5.644868, 7.991802], [5.644898, 5.644736, 15.983604], [2.822449, 2.822368, 7.991802], [2.822398, 2.822236, 15.983604], [5.644974, 5.644934, 3.995901], [5.644923, 5.644802, 11.987703], [5.644872, 5.64467, 19.979505], [2.822474, 2.822434, 3.995901], [2.822423, 2.822302, 11.987703], [2.822372, 2.82217, 19.979505], [2.822488, 5.644956, 2.000926], [2.822437, 5.644824, 9.992728], [2.822386, 5.644692, 17.98453], [5.644982, 2.822462, 2.000917], [5.644931, 2.82233, 9.992719], [5.64488, 2.822198, 17.984521], [2.82246, 5.644912, 5.990876], [2.822409, 5.64478, 13.982678], [5.644966, 2.822406, 5.990885], [5.644915, 2.822274, 13.982687], [5.644864, 2.822142, 21.974489], [1.411107, 1.410896, 23.972255], [1.411107, 1.410896, 31.951556], [1.411107, 1.410896, 39.930857], [4.233607, 1.410878, 23.972307], [4.233607, 1.410878, 31.951608], [4.233607, 1.410878, 39.930909], [4.233747, 1.411241, 2.6e-05], [1.411113, 4.233396, 23.972255], [1.411113, 4.233396, 31.951556], [1.411113, 4.233396, 39.930857], [4.233613, 4.233378, 23.972307], [4.233613, 4.233378, 31.951608], [4.233613, 4.233378, 39.930909], [4.233753, 4.233741, 2.6e-05], [5.644902, 5.644638, 25.967106], [-9.8e-05, 5.644638, 33.946407], [-9.8e-05, 5.644638, 41.925708], [2.822318, 2.822138, 25.967106], [2.822318, 2.822138, 33.946407], [2.822318, 2.822138, 41.925708], [1.411107, 1.410896, 27.961958], [1.411107, 1.410896, 35.941259], [1.411107, 1.410896, 43.92056], [4.233607, 1.410878, 27.961906], [4.233607, 1.410878, 35.941207], [4.233607, 1.410878, 43.920508], [1.411113, 4.233396, 27.961958], [1.411113, 4.233396, 35.941259], [1.411113, 4.233396, 43.92056], [4.233613, 4.233378, 27.961906], [4.233613, 4.233378, 35.941207], [4.233613, 4.233378, 43.920508], [5.644818, 5.644636, 21.977456], [5.644818, 5.644636, 29.956757], [5.644818, 5.644636, 37.936058], [5.644818, 5.644636, 45.915359], [2.822402, 2.822136, 29.956757], [2.822402, 2.822136, 37.936058], [2.822402, 2.822136, 45.915359], [5.64486, 5.644637, 23.972281], [5.64486, 5.644637, 31.951582], [5.64486, 5.644637, 39.930883], [2.82236, 2.822137, 23.972281], [2.82236, 2.822137, 31.951582], [2.82236, 2.822137, 39.930883], [2.8225, 2.8225, -0.0], [5.64486, 5.644637, 27.961932], [5.64486, 5.644637, 35.941233], [5.64486, 5.644637, 43.920534], [2.82236, 2.822137, 27.961932], [2.82236, 2.822137, 35.941233], [2.82236, 2.822137, 43.920534], [2.822374, 5.644638, 25.967106], [2.822374, 5.644638, 33.946407], [2.822374, 5.644638, 41.925708], [5.644846, 2.822138, 25.967106], [5.644846, 2.822138, 33.946407], [5.644846, 2.822138, 41.925708], [2.822346, 5.644636, 21.977456], [2.822346, 5.644636, 29.956757], [2.822346, 5.644636, 37.936058], [2.822346, 5.644636, 45.915359], [5.644874, 2.822136, 29.956757], [5.644874, 2.822136, 37.936058], [-0.000126, 2.822136, 45.915359]]}, "structure_after_relaxing_A": {"symbols": ["O", "O", "O", "O", "O", "O", "O", "O", "O", "O", "O", "O", "O", "O", "O", "O", "O", "O", "O", "O", "O", "O", "O", "O", "O", "O", "O", "O", "O", "O", "O", "O", "O", "Ta", "Ta", "Ta", "Nb", "Nb", "Nb", "Nb", "Nb", "Nb", "Nb", "Nb", "K", "K", "K", "K", "K", "K", "K", "K", "K", "K", "K", "O", "O", "O", "O", "O", "O", "O", "O", "O", "O", "O", "O", "O", "O", "O", "O", "O", "O", "O", "O", "O", "O", "O", "O", "O", "O", "O", "O", "O", "O", "O", "O", "O", "O", "O", "O", "O", "O", "O", "Ta", "Ta", "Ta", "Ta", "Ta", "Ta", "Ta", "Ta", "Ta", "Ta", "Ta", "Ta", "Ta", "K", "K", "K", "K", "K", "K", "K", "K", "K", "K", "K", "K", "K"], "cell": [[5.645, 0.0, 0.0], [0.0, 5.645, 0.0], [-0.00014, -0.000363, 47.910184]], "positions": [[1.411183, 1.411022, 47.911614], [1.410079, 1.410007, 7.991785], [1.41015, 1.409961, 15.98335], [4.23481, 1.409993, 7.991817], [4.234682, 1.409961, 15.983378], [1.411191, 4.233266, 47.911615], [1.410087, 4.234743, 7.991786], [1.410158, 4.234525, 15.983351], [4.234819, 4.234729, 7.991818], [4.234691, 4.234497, 15.983379], [-1e-06, 5.644977, 1.99657], [5.644958, 5.644845, 9.988017], [5.644907, 5.644713, 17.978958], [2.822456, 2.822481, 1.994855], [2.82242, 2.822349, 9.989791], [2.822339, 2.822217, 17.982471], [1.411084, 1.411061, 3.996714], [1.411029, 1.410921, 11.987718], [1.410954, 1.410919, 19.978586], [4.233792, 1.411088, 3.996695], [4.233817, 1.4109, 11.987689], [4.233725, 1.410905, 19.97852], [1.411085, 4.233828, 3.996712], [1.41103, 4.233704, 11.987716], [1.410955, 4.233442, 19.978584], [4.233792, 4.233759, 3.996694], [4.233817, 4.233683, 11.987688], [4.233725, 4.233414, 19.978519], [5.644906, 5.644891, 5.995888], [5.644888, 5.644759, 13.987389], [2.82238, 2.822387, 5.992654], [2.822427, 2.822255, 13.985615], [2.822377, 2.822123, 21.979556], [0.00104, -0.0, 0.001349], [5.644949, 5.644868, 7.991802], [5.644911, 5.644736, 15.983264], [2.822449, 2.822368, 7.991802], [2.822417, 2.822236, 15.9838], [5.644913, 5.644934, 3.996401], [5.644923, 5.644802, 11.987703], [5.644835, 5.64467, 19.978206], [2.822414, 2.822434, 3.994022], [2.822423, 2.822302, 11.987703], [2.822337, 2.82217, 19.980332], [2.822604, 5.644956, 2.00455], [2.822437, 5.644824, 9.992728], [2.822379, 5.644692, 17.983935], [5.645091, 2.822462, 2.004584], [5.644931, 2.82233, 9.992719], [5.644896, 2.822198, 17.983898], [2.822433, 5.644912, 5.991201], [2.822409, 5.64478, 13.982678], [5.644922, 2.822406, 5.991207], [5.644915, 2.822274, 13.982687], [5.644842, 2.822142, 21.970386], [1.411121, 1.410804, 23.971453], [1.411107, 1.410896, 31.951556], [1.41112, 1.41089, 39.931035], [4.233571, 1.410771, 23.971532], [4.233607, 1.410878, 31.951608], [4.233634, 1.410875, 39.931034], [4.233748, 1.411224, 0.001476], [1.411127, 4.233488, 23.971453], [1.411113, 4.233396, 31.951556], [1.411126, 4.233402, 39.931035], [4.233577, 4.233485, 23.971532], [4.233613, 4.233378, 31.951608], [4.23364, 4.233381, 39.931034], [4.233754, 4.233758, 0.001476], [5.644995, 5.644638, 25.967525], [-9.8e-05, 5.644638, 33.946407], [-0.00013, 5.644638, 41.926079], [2.82236, 2.822138, 25.968058], [2.822318, 2.822138, 33.946407], [2.8224, 2.822138, 41.925736], [1.411166, 1.410891, 27.961918], [1.411107, 1.410896, 35.941259], [1.411149, 1.410905, 43.92116], [4.233686, 1.410871, 27.961837], [4.233607, 1.410878, 35.941207], [4.233612, 1.410906, 43.921133], [1.411172, 4.233401, 27.961918], [1.411113, 4.233396, 35.941259], [1.411155, 4.233387, 43.92116], [4.233692, 4.233385, 27.961837], [4.233613, 4.233378, 35.941207], [4.233618, 4.23335, 43.921133], [5.644769, 5.644636, 21.977817], [5.64482, 5.644636, 29.956893], [5.644818, 5.644636, 37.936058], [5.64485, 5.644636, 45.915959], [2.822423, 2.822136, 29.957011], [2.822402, 2.822136, 37.936058], [2.822393, 2.822136, 45.915444], [5.64486, 5.644637, 23.972563], [5.64486, 5.644637, 31.951582], [5.644875, 5.644637, 39.931043], [2.822356, 2.822137, 23.973455], [2.82236, 2.822137, 31.951582], [2.822378, 2.822137, 39.93088], [2.823542, 2.8225, -0.000239], [5.644929, 5.644637, 27.962148], [5.64486, 5.644637, 35.941233], [5.644876, 5.644637, 43.921188], [2.822428, 2.822137, 27.962426], [2.82236, 2.822137, 35.941233], [2.822376, 2.822137, 43.920449], [2.822422, 5.644638, 25.966652], [2.822374, 5.644638, 33.946407], [2.822386, 5.644638, 41.926038], [5.644903, 2.822138, 25.966613], [5.644846, 2.822138, 33.946407], [5.644891, 2.822138, 41.926028], [2.82232, 5.644636, 21.971687], [2.822377, 5.644636, 29.956792], [2.822346, 5.644636, 37.936058], [2.822455, 5.644636, 45.916508], [5.644873, 2.822136, 29.956786], [5.644874, 2.822136, 37.936058], [-3e-05, 2.822136, 45.916481]]}}, "run_times": ["r²SCAN relaxation of a strained layer in the DFT code, 4 runs (20 atoms): 24 to 63 s each on 16 vCPUs (AMD EPYC, Intel Xeon).", "r²SCAN bands and permittivity of a strained layer in the DFT code (20 atoms): 759 s on 16 vCPUs (Intel Xeon).", "r²SCAN, HSE06, dielectric-dependent hybrid and spin–orbit levels of a strained layer in the DFT code, 2 runs (20 atoms): 64 to 336 s each on 16 vCPUs (AMD EPYC, Intel Xeon).", "r²SCAN bands and permittivity of a strained layer in the DFT code (20 atoms): 69 s on 16 vCPUs (Intel Xeon).", "r²SCAN relaxation of the superlattice (120 atoms): 236 s on 16 vCPUs (Intel Xeon)."]}